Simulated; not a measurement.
{"formula": "CaMg2As2", "space_group": "P-3m1", "property": "point defect", "of": {"defect": "Ca vacancy"}, "method": {"name": "r²SCAN supercell at one k-point, searched from several starting structures in PBEsol, corrected for its size, and set against HSE06's band edges", "program": "VASP 6.6.1, with our DFT code for the band edges and the permittivity, and pydefect 0.10.1 for the correction"}, "notes": ["Charges from +2 to −2 were calculated, in a supercell of 50 atoms whose images lie 10.4 Å apart. There, at one mean-value k-point, away from Γ, VASP relaxed 16 defect structures with PBEsol, and then, with r²SCAN, the best at each charge that the defect held. A relaxation stops, often at its first step in the second functional, once it is predicted to gain under 4 meV more in the first or 8 meV in the second, and that gain is counted. One that runs out of steps may have up to 50 meV left. The size correction (after Kumagai and Oba) uses a static permittivity of 13.2 to 15.6 by axis.", "At a charge of 0 or above, the vacancy's holes can bond the anions around it in many ways. So further starting structures brought those anions together, or moved one towards the empty site. The most promising new structures, if any, were also relaxed in r²SCAN, and count where it finds them clearly lower. A still lower one isn't ruled out.", "Only the nearest neighbours are listed, so longer bonds may be left out.", "The remaining notes are on the crystal's structure and ground state.", "The gap in r²SCAN is typically 20 to 30% too narrow, by our tests."], "caution": "Some of these results are doubtful; see the notes after them.", "structure": {"cell": {"a": 4.347, "c": 7.117}, "sites": [["Ca", "1a", 0, 0, 0], ["Mg", "2d", "1/3", "2/3", 0.3662], ["As", "2d", "1/3", "2/3", 0.7492]], "relaxed_in": "r²SCAN", "starting_structure": "a measured one from the Crystallography Open Database"}, "values": {"host_band_gap_eV": 1.91, "stable_charges": [0, -1, -2], "transition_levels": [{"charges": "0/-1", "above_valence_band_eV": 0.03, "below_conduction_band_eV": 1.88, "kind": "shallow acceptor"}, {"charges": "-1/-2", "above_valence_band_eV": 0.11, "below_conduction_band_eV": 1.8, "kind": "shallow acceptor"}], "formation_energy_with_fermi_level_at_valence_band_top_eV": {"+2": 3.37, "0": 2.58, "-1": 2.6, "-2": 2.71}, "formation_energy_with_fermi_level_in_mid_gap_eV": 0.81, "growth_for_these_energies": {"favours_the_defect": "most", "chemical_potentials_from_elements_at_0_K_eV": {"Ca": -3.0}, "in_equilibrium_with": ["solid Mg₃As₂ from the Materials Project", "solid MgAs₄ from the Materials Project"]}, "opposite_growth": {"chemical_potentials_from_elements_at_0_K_eV": {"Ca": -0.65}, "in_equilibrium_with": ["elemental Mg", "solid Ca₂MgAs₂ from OQMD"], "adds_to_formation_energy_eV": 2.35}}, "ground_state": {"method": "r²SCAN", "program": "our DFT code", "energy_above_hull_meV_per_atom": 0, "magnetic_order": "none"}, "notes_on_the_results": {"notes": ["Aligned by the mean electrostatic potential, HSE06's valence-band top lies 0.21 eV below r²SCAN's, and its conduction-band bottom 0.04 eV above r²SCAN's, whose gap is 1.66 eV with the supercell's settings. Unless it is said below, a deep level stays put while those edges move, so its depth changes by that edge's shift.", "The level (0/−1) is shallow: no deeper state of its hole was found by a search that began in PBEsol, and a hydrogen-like model with a calculated band mass of 0.38 free-electron masses binds it by roughly 0.026 eV. The level (−1/−2) is shallow: no deeper state of its hole was found by a search that began in PBEsol, and a hydrogen-like model with a calculated band mass of 0.38 free-electron masses binds it by roughly 0.11 eV. No positive state was found to be stable in the gap (though the crossing (+2/−2) lies only 0.16 eV inside the valence band).", "At a charge of −2, its 6 nearest As (at first 3.08 Å away) move about 0.1 Å outwards, and its 6 nearest Mg (at first 3.62 Å away) move about 0.15 Å inwards.", "At a charge of +2 it or the atoms near it can rearrange, but the best such structure that was found misses being stable by 0.79 eV where it comes nearest: one As atom nearby moves 2.6 Å, into the empty site, and then has 2 As at 2.56 Å and 1 Mg at 2.81 Å.", "With the Fermi level at the valence-band top, the formation energy is 3.79 eV at a charge of +1. By these runs that charge is never stable, and in a larger cell the defect may not keep it.", "With the Fermi level less than 0.55 eV below the conduction-band bottom its energy is below zero, so it would form until it had pushed the Fermi level back."], "on_the_method": {"known_error": "This sort of defect wasn't checked systematically, but donors' levels deeper than 0.1 eV were 0.4 eV from measured ones on average, and anion vacancies' 0.6 eV; formation energies were 0.5 eV off for Schottky and Frenkel pairs, nearly all in halides, and a like calculation of neutral oxygen vacancies was 0.8 eV off."}}, "run_times": {"this_property": ["Our DFT code, r²SCAN single point (5 atoms, 108 k-points): 4 s on 4 vCPUs (AMD EPYC).", "Our DFT code, HSE06 single point with band energies (5 atoms, 108 k-points, bands at 2 k-points): 23 s on 16 vCPUs (AMD EPYC).", "Our DFT code, r²SCAN single point with band energies (5 atoms, 196 k-points, bands at 4 k-points): 5 s on 4 vCPUs (AMD EPYC).", "Our DFT code, r²SCAN DFPT Γ-point phonons, permittivity and Born charges with their ground state (5 atoms, 144 k-points, 405-point k-mesh for the density and further k-points of its own for the field's response): 19 s on 16 vCPUs (AMD EPYC).", "pydefect, finite-size charge corrections, 14 runs: 1 to 3 s each on 4 vCPUs, summing to 29 s.", "Its runs, timed or not, include those on the perfect crystal, and any on an element, but not those behind its hull of competing phases."]}}